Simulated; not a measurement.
{"formula": "Na2In2GeS6", "space_group": "Cc", "property": "an insulator's gap by self-consistent GW, the same whatever the starting functional", "method": {"name": "QSGW, starting from the crystal as relaxed in r²SCAN+rVV10", "program": "VASP 6.6.1; our DFT code", "as_run": ["QSGW, by VASP on top of our DFT code's G₀W₀, on the structure that r²SCAN+rVV10 relaxed in our DFT code, without spin–orbit coupling or phonons. Starting from HSE06, the levels and orbitals are iterated in both G and the screening."], "by_quantity": ["band gap, least direct gap: QSGW"], "in_general": "Quasiparticle self-consistent GW iterates the levels and orbitals until they reproduce themselves, so it doesn't depend on the starting functional. Its screening lacks the attraction between electrons and holes and is too weak, so its gaps were 0.55 eV wider than measured ones on average over 154 crystals (Großmann and colleagues, 2025). Spin–orbit coupling and phonons, which both narrow gaps, are left out. Our DFT code calculates the first step and VASP the further cycles. Our own scripts extrapolate the first step in plane waves and k-points, add the cycles' change, corrected for their coarse mesh, and interpolate onto denser bands."}, "notes": ["QSGW, by VASP on top of our DFT code's G₀W₀, on the structure that r²SCAN+rVV10 relaxed in our DFT code, without spin–orbit coupling or phonons. Starting from HSE06, the levels and orbitals are iterated in both G and the screening."], "values": {"band_gap_by_QSGW_in_eV": 4.63, "least_direct_gap_by_QSGW_in_eV": 4.63}, "structure": {"cell": {"a": 12.164, "b": 7.771, "c": 12.294, "beta": 109.05}, "sites": [["Na", "4a", 0, 0.0754, 0], ["Na", "4a", 0.2203, 0.3023, 0.6684], ["In", "4a", 0.0396, 0.4184, 0.3131], ["In", "4a", 0.3543, 0.0649, 0.0073], ["Ge", "4a", 0.2927, 0.2241, 0.2538], ["S", "4a", 0.02, 0.2758, 0.4832], ["S", "4a", 0.2156, 0.0022, 0.8099], ["S", "4a", 0.2173, 0.2526, 0.0655], ["S", "4a", 0.251, 0.4558, 0.3399], ["S", "4a", 0.4169, 0.1965, 0.626], ["S", "4a", 0.4843, 0.2294, 0.3021]], "relaxed_in": "r²SCAN+rVV10", "starting_structure": "a measured one from the Crystallography Open Database"}, "notes_on_the_results": {"notes": ["Band gap by QSGW: 4.63 eV, direct, at Γ. Other k-points, in another valley or along a flat band, lie so near an edge in energy that whether the gap is direct is too close to tell. Taken at face value, the valence band is 0.02 eV lower at a point near k = (0, 0.33, 0) than at Γ. Here k is in the reciprocal axes of the conventional cell.", "Between the two edge states HSE06 gives a gap of 3.39 eV, one step of GW from it gives 4.22 and QSGW gives 4.63.", "Spin–orbit coupling changes r²SCAN's gap by under 0.02 eV, which isn't included."], "on_the_method": {"caveats": ["The numerical error is about ±0.09 eV, its largest part from the first step's extrapolations."], "uncertainty_of_the_calculation": {"band gap": "0.09 eV"}}}, "run_times": {"this_calculation": ["Our DFT code, G₀W₀@HSE06 quasiparticle energies with their ground state (22 atoms, 4 k-points, 1,341 bands, 100 eV screening cutoff): 27 s on 16 vCPUs (AMD EPYC).", "Our DFT code, G₀W₀@HSE06 quasiparticle energies with their ground state (22 atoms, 15 k-points, 1,341 bands, 100 eV screening cutoff): 63 s on 60 vCPUs (AMD EPYC).", "Our DFT code, G₀W₀@r²SCAN quasiparticle energies with their ground state, 2 runs (22 atoms, 2 k-points): 36 s (1,341 bands, 100 eV screening cutoff) and 1.7 min (1,452 bands, 105 eV screening cutoff) on 4 vCPUs (AMD EPYC).", "Our DFT code, G₀W₀@r²SCAN quasiparticle energies with their ground state (22 atoms, 2 k-points, 2,753 bands, 165 eV screening cutoff): 3.5 min on 16 vCPUs (AMD EPYC).", "Our DFT code, G₀W₀@r²SCAN quasiparticle energies with their ground state (22 atoms, 2 k-points, 5,339 bands, 260 eV screening cutoff): 2.4 min on 60 vCPUs (AMD EPYC).", "Our DFT code, r²SCAN+rVV10 single point with band energies (22 atoms, 24 k-points, bands at 5 k-points): 11 s on 16 vCPUs (Intel Xeon).", "Our DFT code, r²SCAN single point (22 atoms, 24 k-points): 22 s on 4 vCPUs (AMD EPYC).", "Our DFT code, r²SCAN single point (22 atoms, 75 k-points): 23 s on 16 vCPUs (AMD EPYC).", "Our DFT code, r²SCAN single point with band energies (22 atoms, 24 k-points, bands at 54 k-points): 17 s on 16 vCPUs (AMD EPYC).", "Our DFT code, r²SCAN single point with band energies, 2 runs (22 atoms, 24 k-points): 14 s (bands at 1 k-point) and 23 s (bands at 5 k-points) on 4 vCPUs (AMD EPYC).", "Our DFT code, r²SCAN+SOC single point with band energies (22 atoms, 24 k-points, with a search for the band edges over many further k-points): 77 s on 16 vCPUs (Intel Xeon)."]}}